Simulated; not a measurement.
{"title": "Diffusion of Bi through RhAl, by Rh vacancies", "series": ["Bi in intermetallic compounds, on a host atom's site", "Guests in RhAl, on the Rh site"], "method": "Plane-wave PAW DFT in our DFT code, in a neutral periodic cell of the ideal crystal, of fixed size, at 0 K, with no zero-point energy or spin–orbit coupling. The learned potential PET-OMat-S 1.0 proposed starting structures, and gives none of the values. r²SCAN relaxed them with quicker settings: a 2×2×2 k-mesh, a smearing of 0.2 eV, coarser grids, larger cores for a host's late metals, and plane waves that fade out around 390 eV. r²SCAN's energies are single points at those structures, on a 8×8×8 mesh (interpolated from a coarser one) with that cutoff at 450 eV and a search for lower electronic and magnetic states, and are extrapolated from a smearing of 0.1 eV to none. PBEsol, RPBE and optB86b-vdW gave single points on the coarse mesh, with spin only where r²SCAN has moments and with those structures stretched to each one's own lattice, and take r²SCAN's correction for the mesh.", "search": "The potential found 7 forms and tried 58 paths between them. r²SCAN then made 8 relaxations, screened the saddles that could matter by single points, and made 4 climbing-image elastic bands, from bent starts. No saddle's vibrations were calculated. The search allows one vacancy, within 5.4 Å of the guest, and at most one host atom on a wrong site, so it leaves out clusters of vacancies. This is diffusion through the perfect lattice, while in a real film grain boundaries are often much faster.", "definitions": "The migration barrier is the highest saddle of the lowest path found on which the guest can travel without end, over the defect's lowest form. The pair has to travel as a whole, so the vacancy must also get round the guest, or leave it and come back. A binding energy is positive where the two attract. The activation energies are the highest saddle over the lone guest on its site, with and without the cost of making the vacancy, and hold at low temperature while few guests are paired. But where a vacancy costs less than the binding energy, most guests on these sites are paired in equilibrium, so the one with equilibrium vacancies counts from the pair, and equals the migration barrier. Clusters aren't allowed for. A guest that prefers another sort of site has to pay that difference too. A removed host atom goes to a reservoir at either of two limits. Each is where the host meets that pure element (face-centred cubic Rh; face-centred cubic Al) or, if that comes first, where the other element's vacancies cost nothing. Each method has its own limits, which are named as in r²SCAN. These are outer bounds, which ignore antisites, the host's other compounds and any that the guest would form. A relaxation volume is by how much the defect would swell a free crystal, and directions are on the conventional cell's three axes.", "known_errors": "Against measurements, the main method's activation energies with equilibrium vacancies, taken at a pure element's chemical potential or midway between the two and not at these records' narrower limits, were 51% off on average (2.25 eV, and at worst 101% too high, for Mo in MoSi₂) for 10 cases in TiC, ZrC, NbC, NiAl, MoSi₂, TiSi₂, CoSi₂ and TiN, and 9 were too high. That misses our mark for the values. The other functionals erred alike. The cell's size and the search's limits explain a part. The rest, which wasn't tested, is probably that real samples are off stoichiometry, and diffuse by clusters of defects or along boundaries. So diffusion in a real film may be many decades faster. The barrier wasn't checked apart from the other terms. In tests, a final mesh 1.6 times as dense moved 9 barriers by 0.01 eV on average (0.4% of their size, and 0.03 eV at most), and 21 vacancies' formation energies by 0.03 eV on average (1.4% of their size, and 0.13 eV at most). Cells of twice the size moved 14 barriers by 0.09 eV on average (3.0% of their size, and 0.39 eV at most), and 12 vacancies' formation energies by 0.07 eV on average (2.3% of their size, and 0.29 eV at most). VASP in our DFT code's place moved 7 barriers by 0.01 eV on average (0.3% of their size, and 0.02 eV at most), and 4 vacancies' formation energies by 0.01 eV on average (0.3% of their size, and 0.02 eV at most). The search can miss a lower path or form. Of 53 routes that a test searched again, twice as hard and with other potentials, 4 ended with a saddle or a resting form over 0.1 eV lower, and 2 with one that much higher, by up to 23% of the barrier. Binding energies are less sure in proportion. The denser mesh moved 7 of them by 0.03 eV on average (9% of their size, and 0.06 eV at most), and the larger cells moved 10 by 0.04 eV (10%, and 0.14 eV at most).", "doubts": ["Some of these results are doubtful; see the notes after them."], "host": {"name": "RhAl", "structure": "CsCl type", "space_group": "Pm-3m (221)", "r²SCAN lattice constants, Å": [2.979, 2.979, 2.979], "r²SCAN bulk modulus, GPa": 213, "supercell": "108 sites, at least 12.64 Å from their images", "formation energy, eV per atom": {"r²SCAN": -1.16, "PBEsol": -1.09, "RPBE": -1.06, "optB86b-vdW": -1.07}, "r²SCAN mean Bader charges, e": {"Rh": -2.15, "Al": 2.15}, "r²SCAN chemical potentials, in eV from the pure elements'": {"Rh-rich (where Al vacancies cost nothing)": {"Rh": -0.2, "Al": -2.13}, "Al-rich (where Rh vacancies cost nothing)": {"Rh": -1.98, "Al": -0.34}}}, "values": {"migration barrier, eV": {"r²SCAN": 3.4, "PBEsol": 3.36, "RPBE": 3.01, "optB86b-vdW": 3.17}, "vacancy's formation energy, eV": {"against pure Rh": {"r²SCAN": 1.98, "PBEsol": 1.94, "RPBE": 1.82, "optB86b-vdW": 1.85}, "Rh-rich (where Al vacancies cost nothing)": {"r²SCAN": 1.78, "PBEsol": 1.94, "RPBE": 1.59, "optB86b-vdW": 1.73}, "Al-rich (where Rh vacancies cost nothing)": {"r²SCAN": 0.0, "PBEsol": 0.0, "RPBE": 0.0, "optB86b-vdW": 0.0}}, "activation energy with equilibrium vacancies, eV": {"Rh-rich (where Al vacancies cost nothing)": {"r²SCAN": 4.79, "PBEsol": 4.91, "RPBE": 4.24, "optB86b-vdW": 4.52}, "Al-rich (where Rh vacancies cost nothing)": {"r²SCAN": 3.4, "PBEsol": 3.36, "RPBE": 3.01, "optB86b-vdW": 3.17}}, "binding energy of the lowest pair, eV": {"r²SCAN": 0.39, "PBEsol": 0.39, "RPBE": 0.36, "optB86b-vdW": 0.38}, "activation energy at a fixed concentration of vacancies, eV": {"r²SCAN": 3.01, "PBEsol": 2.98, "RPBE": 2.66, "optB86b-vdW": 2.79}, "r²SCAN binding energy of a pair 5.16 Å apart, eV": 0.39, "the path's highest hop that moves the guest": {"in which": "the guest moves 2.82 Å", "its top over the lowest pair, eV": {"r²SCAN": 1.61, "PBEsol": 1.62, "RPBE": 1.46, "optB86b-vdW": 1.5}}, "directions": "That barrier is for travel in all three dimensions.", "agreement": "r²SCAN, PBEsol, RPBE and optB86b-vdW put the migration barrier from 3.01 to 3.40 eV, a spread of 11% of r²SCAN's value."}, "rates": {"about": "Each is log₁₀ of a rate in s⁻¹, as ν exp(−E/kT) with that functional's energy. ν is 4 THz, the frequency in a sine-shaped well of the limiting hop's r²SCAN height, length and mass. That leaves out the entropy and the number of equivalent hops, which can add two or more decades, and an error of 0.1 eV is 0.75 decades at 400 °C.", "one pair's passages over the highest saddle": {"100 °C": {"r²SCAN": -33.3, "PBEsol": -32.8, "RPBE": -28.1, "optB86b-vdW": -30.2}, "400 °C": {"r²SCAN": -12.8, "PBEsol": -12.6, "RPBE": -10.0, "optB86b-vdW": -11.1}, "800 °C": {"r²SCAN": -3.4, "PBEsol": -3.2, "RPBE": -1.6, "optB86b-vdW": -2.3}}}, "the lowest form, in r²SCAN": {"form": "The guest is on a site of Rh, 0.21 Å from its centre. Empty site: Rh (4.9 Å from the guest).", "guest's nearest atoms' distances, Å": {"Al": [2.72, 2.73, 2.73, 2.81, 2.81, 2.81, 2.87, 2.89], "Rh": [2.89, 2.89, 2.89, 3.14, 3.14, 3.15]}, "guest's Bader charge, e": -0.61, "guest's Bader volume, Å³": 22.5, "guest's moment, μB": 0.0, "relaxation volume, Å³": 12.7, "atoms around the guest (x y z from it, Å)": "Al 1.74 1.48 1.48; Al -1.48 1.48 -1.75; Al -1.48 -1.74 1.48; Al 1.70 -1.70 1.45; Al 1.70 1.45 -1.70; Al -1.45 -1.70 -1.70; Al 1.66 -1.66 -1.66; Al -1.67 1.66 1.67; Rh 0.11 2.88 -0.11; Rh 0.11 -0.11 2.88; Rh -2.89 -0.11 -0.11; Rh 3.13 -0.12 -0.12; Rh 0.11 -3.14 -0.12; Rh 0.11 -0.12 -3.14"}, "the highest saddle, in r²SCAN": {"on a hop in which": "an atom of Rh moves 3.05 Å", "that atom's nearest atoms' distances, Å": {"Al": [2.33, 2.33, 2.35, 2.35], "Bi": [2.98]}, "guest's nearest atoms' distances, Å": {"Al": [2.71, 2.71, 2.72, 2.72, 2.8, 2.8, 2.89, 2.89], "Rh": [2.91, 2.98, 3.05, 3.05, 3.12, 3.2]}, "guest's Bader charge, e": -0.73, "guest's Bader volume, Å³": 23.5, "guest's moment, μB": 0.0, "relaxation volume, Å³": 20.0, "atoms around the guest (x y z from it, Å)": "Al 1.54 1.86 1.25; Al 1.54 -1.85 1.25; Al -1.72 1.60 1.37; Al -1.72 -1.60 1.37; Al 1.46 -1.58 -1.79; Al 1.46 1.58 -1.79; Al -1.67 -1.55 -1.78; Al -1.67 1.55 -1.78; Rh 2.90 0.00 -0.21; Rh 1.38 0.00 2.65; Rh -0.13 3.04 -0.23; Rh -0.13 -3.04 -0.23; Rh -3.11 0.00 -0.22; Rh -0.12 0.00 -3.19"}, "path": {"about": "Energies here are r²SCAN's with the quicker settings, over form A, which is the lowest with the final ones. These hops can be repeated without end, and each round advances the guest by 2.11 Å along [1 0 -1] on average.", "forms": {"A": {"energy, eV": 0.0, "form": "The guest is on a site of Rh, 0.21 Å from its centre. Empty site: Rh (4.9 Å from the guest)."}, "B": {"energy, eV": 0.12, "form": "The guest is on a site of Rh, 0.07 Å from its centre. Empty site: Rh (4.1 Å from the guest)."}, "C": {"energy, eV": 0.13, "form": "The guest is on a site of Rh, 0.08 Å from its centre. Empty site: Rh (2.9 Å from the guest)."}}, "hops": [{"from": "B", "to": "C", "in which": "an atom of Rh moves 3.05 Å", "top, eV": 3.29}, {"from": "C", "to": "C", "in which": "the guest moves 2.82 Å", "top, eV": 1.56}, {"from": "C", "to": "B", "in which": "an atom of Rh moves 3.05 Å", "top, eV": 3.29}]}, "notes_on_the_results": {"doubts": ["In r²SCAN the guest and a vacancy on the Rh sites still attract by 0.39 eV when 5.16 Å apart. If that comes from the cell's size, that site's solution, binding and activation energies are off by up to as much.", "A host atom's hop limits the path, and atoms can take wrong sites well under its top. Cycles with two host atoms on wrong sites weren't tried, so the barrier is an upper bound."]}, "run_times": ["r²SCAN relaxation of the perfect supercell, in our DFT code (108 atoms): 87 s on 16 vCPUs (AMD EPYC).", "r²SCAN single points at the full cutoff, on the fine mesh with a search for lower electronic states, and on the coarse mesh, in our DFT code, 6 runs (107 to 108 atoms): 41 to 49 s each on one H100.", "single points in PBEsol, RPBE, optB86b-vdW, in our DFT code, 4 runs (107 to 108 atoms): 10 to 17 s each on one H100.", "relaxations of a reference crystal or molecule in each functional, in our DFT code, 8 runs (1 to 6 atoms): 5 to 60 s each on 8 vCPUs (AMD EPYC).", "a search for forms and paths with the learned potential PET-OMat-S 1.0, which only proposes structures (107 atoms): 584 s on 8 vCPUs (AMD EPYC).", "a stretch of the search for the lowest path, which is many r²SCAN relaxations and elastic bands, in our DFT code (107 atoms): 66 s on one H100.", "a search for single sites' forms with the learned potential PET-OMat-S 1.0, which only proposes structures, 2 runs (107 to 108 atoms): 50 to 233 s each on 4 vCPUs (AMD EPYC).", "r²SCAN relaxations of one site, in our DFT code, 2 runs (107 to 108 atoms): 32 to 48 s each on 8 vCPUs (AMD EPYC, AMD EPYC 9755)."]}